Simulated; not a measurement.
{"formula": "Sr2Pd12P7", "space_group": "P-3", "property": "orbital make-up of the electronic states", "method": {"name": "r²SCAN, with Löwdin's projections of the states", "program": "our DFT code", "known_error": "In our tests on 61 crystals, our DFT code and VASP agreed within 0.05 eV on a centre and 1 point on a share nine times in ten, but another choice of orbitals often changes a share by 10 to 60% of itself, and typically moves a centre by 0.1 eV, or by 0.3 for an early metal's d and 0.7 for a metal's p."}, "notes": ["Our DFT code projects the states on free atoms' orbitals, made orthogonal by Löwdin's method, and our own script averages over energy, so counts and shares are approximate.", "A shell's centre is the mean energy of the middle 80% of its filled states, over all its element's atoms, and its marks are the means around their 10% and 90% points. Its count includes its share of the bonds, so a formally empty shell has one too.", "Energies are from the Fermi level, and states are counted down to −12 eV, or −17 for P 3p. A shell may have gaps between its marks, so its centre is a mean and needn't be a level. Weight in a distant band can pull a mark far out, and the centre too.", "Densities of states are of both spins, and are converged to about 5%, except beside narrow peaks and in dips. Those at the Fermi level are averaged over about 0.1 eV, so beside a steep edge they take in its tail.", "The rest of the states lies in shells that aren't named, such as most elements' outer s, or in no orbital, as between the atoms. Most metals' empty p shells aren't projected on, so their neighbours' counts and shares take in part of that weight.", "The empty d shell of Sr is projected on for the shares, and not for the counts.", "The d shell of Sr is wide enough to take in part of the neighbours' states, so its weight at the Fermi level can be too high."], "structure": {"cell": {"a": 9.765, "c": 4.082}, "sites": [["Sr", "2d", "1/3", "2/3", 0.2491], ["Pd", "6g", 0.0576, 0.4352, 0.7487], ["Pd", "6g", 0.1021, 0.2462, 0.2629], ["P", "1a", 0, 0, 0], ["P", "6g", 0.1119, 0.7036, 0.7473]], "relaxed_in": "r²SCAN", "starting_structure": "a calculated one from the Alexandria database"}, "values": {"filled_shells": {"Pd 4d": {"electrons_per_atom": 9.2, "centre_eV": -3.69, "lower_mark_eV": -5.9, "upper_mark_eV": -1.7}, "P 3p": {"electrons_per_atom": 3.7, "centre_eV": -4.55, "lower_mark_eV": -6.7, "upper_mark_eV": -0.7}}, "states_at_the_fermi_level_per_eV_per_atom": 0.54, "mean_states_per_eV_per_atom_in_ranges_from_the_fermi_level": {"−1.5 to 0 eV": 0.5, "−0.3 to 0 eV": 0.49, "0 to 0.3 eV": 0.45, "0 to 1.5 eV": 0.42}, "shares_at_the_fermi_level_percent": {"Pd 4d": 46, "P 3p": 36, "Sr 4d": 7, "the rest": 10}, "states_at_the_fermi_level_per_eV_per_atom_of_its_element": {"Sr 4d": 0.4, "Pd 4d": 0.44, "P 3p": 0.59}}, "ground_state": {"method": "r²SCAN", "program": "our DFT code", "energy_above_hull_meV_per_atom": 24, "magnetic_order": "none"}, "notes_on_the_results": {"notes": ["Within 1.5 eV of the Fermi level the density of states, per eV and atom and averaged over about 0.1 eV, is highest (0.72) at −0.95 eV. Within 1.5 eV of the Fermi level it is lowest (0.29) at −0.55 eV."]}, "run_times": {"this_property": ["Our DFT code, r²SCAN single point with density of states, 2 runs (21 atoms, 225 k-points, 1,024-point k-mesh for the density of states): 42 s to 2.1 min each on 16 vCPUs.", "Of these, the runs added for the analysis of the shells (methods run: r²SCAN) used 11 vCPU-minutes.", "Of these, the runs added for the analysis of the Fermi level (methods run: r²SCAN) used 34 vCPU-minutes.", "A calculation may also rest on runs that weren't added for it."]}}